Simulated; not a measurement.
{"formula": "LiAl(NH2)4", "space_group": "P2_1/c", "property": "orbital make-up of the electronic states", "method": {"name": "r²SCAN+rVV10, with Löwdin's projections of the states", "program": "our DFT code", "known_error": "In our tests on 61 crystals, our DFT code and VASP agreed within 0.05 eV on a centre and 1 point on a share nine times in ten, but another choice of orbitals often changes a share by 10 to 60% of itself, and typically moves a centre by 0.1 eV, or by 0.3 for an early metal's d and 0.7 for a metal's p."}, "notes": ["Our DFT code projects the states on free atoms' orbitals, made orthogonal by Löwdin's method, and our own script averages over energy, so counts and shares are approximate.", "A shell's centre is the mean energy of the middle 80% of its filled states, over all its element's atoms, and its marks are the means around their 10% and 90% points. Its count includes its share of the bonds, so a formally empty shell has one too.", "What a shell has below the lowest energy that is counted, as in the 2s bands of N, O and F, is left out, so its count can be short.", "Energies are from the valence-band top, and states are counted down to −12 eV. A shell may have gaps between its marks, so its centre is a mean and needn't be a level. Weight in a distant band can pull a mark far out, and the centre too.", "The shares of the highest filled and the lowest empty state are means over any states that are degenerate with them. Those within 0.3 eV can differ, since a flatter band nearby can outweigh that state.", "The remaining notes are on the crystal's structure and ground state.", "The gap in r²SCAN+rVV10 is typically 20 to 30% too narrow, by our tests."], "caution": "Some of these results are doubtful; see the notes after them.", "values": {"filled_shells": {"Al 3p": {"electrons_per_atom": 0.9, "centre_eV": -3.04, "lower_mark_eV": -5.7, "upper_mark_eV": -1.0}, "N 2p": {"electrons_per_atom": 4.5, "centre_eV": -3.02, "lower_mark_eV": -6.0, "upper_mark_eV": -0.3}, "H 1s": {"electrons_per_atom": 0.4, "centre_eV": -5.47, "lower_mark_eV": -6.4, "upper_mark_eV": -3.1}}, "shares_within_0.3_eV_of_the_valence_band_top_percent": {"N 2p": 95, "Al 3p": 1, "the rest": 4}, "shares_within_0.3_eV_of_the_conduction_band_bottom_percent": {"H 1s": 30, "N 2p": 6, "Al 3p": 2, "the rest": 62}, "shares_of_the_highest_filled_state_percent": {"N 2p": 96, "the rest": 4}, "shares_of_the_lowest_empty_state_percent": {"H 1s": 30, "N 2p": 3, "Al 3p": 1, "the rest": 66}}, "structure": {"cell": {"a": 7.173, "b": 7.07, "c": 11.601, "beta": 126.99}, "sites": [["Li", "4e", 0.1507, 0.0384, 0.3772], ["Al", "4e", 0.3631, 0.7373, 0.3569], ["N", "4e", 0.2063, 0.5404, 0.2252], ["N", "4e", 0.2578, 0.7409, 0.969], ["N", "4e", 0.2618, 0.5381, 0.75], ["N", "4e", 0.3113, 0.2382, 0.017], ["H", "4e", 0.1023, 0.6953, 0.4274], ["H", "4e", 0.1421, 0.5592, 0.6422], ["H", "4e", 0.2088, 0.5474, 0.1385], ["H", "4e", 0.2368, 0.2498, 0.5686], ["H", "4e", 0.2461, 0.115, 0.9605], ["H", "4e", 0.2525, 0.0942, 0.7633], ["H", "4e", 0.3657, 0.7203, 0.5742], ["H", "4e", 0.3913, 0.038, 0.2605]], "relaxed_in": "r²SCAN+rVV10", "starting_structure": "a calculated one from the Open Quantum Materials Database"}, "ground_state": {"method": "r²SCAN+rVV10", "program": "our DFT code", "energy_above_hull_meV_per_atom": 0, "magnetic_order": "none"}, "notes_on_the_results": {"notes": ["The rest of the states lies in shells that aren't named, such as most elements' outer s, or in no orbital, as between the atoms. At the conduction-band bottom it is so large that the named shells are a poor description. Most metals' empty p shells aren't projected on, so their neighbours' counts and shares take in part of that weight.", "The remaining notes are on the crystal's structure and ground state.", "Learned potentials relaxed some other structures of this formula and put them higher, and DFT didn't calculate them, so one may still be lower."]}, "run_times": {"this_property": ["Our DFT code, r²SCAN+rVV10 single point with density of states (56 atoms, 48 k-points, 384-point k-mesh for the density of states): 59 s on 16 vCPUs (AMD EPYC)."]}}